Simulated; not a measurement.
{"formula": "La8Fe2Co", "space_group": "P-1", "property": "Bader charges", "method": {"name": "r²SCAN, with Bader's analysis of the density", "program": "our DFT code", "known_error": "In our tests on over 100 crystals, our DFT code's and VASP's mean charges of an element differed by 0.01 e in the median, and by about 0.3 e at most, in perchlorates, where our DFT code's match a calculation with all the electrons."}, "notes": ["Sites are numbered by element in the order of the structure's list, and are given only where an element's atoms differ by 0.05 e or more.", "A Bader charge is not an oxidation state: in a salt it's usually smaller, and in an alloy it also counts how the atoms share the space.", "Our own script averages the atoms' charges, and gives any maximum of the density on a bond between two like atoms of a non-metal or metalloid to those atoms.", "Electrons between the atoms, as in an electride, count as an atom's unless the density has a maximum there.", "The remaining notes are on the crystal's structure and ground state.", "r²SCAN puts the magnetic metals Cr, Fe and Co too low in energy beside many of their compounds, so one that has been made can seem unstable, most of all where that element is among its competing phases."], "caution": "The crystal's structure or ground state is in some doubt; see the notes after the results.", "values": {"mean_charges_e": {"La": 0.58, "Fe": -1.5, "Co": -1.64}, "charges_of_unlike_sites_e": {"La1": 0.64, "La2": 0.53, "La3": 0.45, "La4": 0.7}, "mean_basin_volumes_Å3": {"La": 33.0, "Fe": 24.4, "Co": 26.1}}, "structure": {"cell": {"a": 4.159, "b": 7.811, "c": 10.542, "alpha": 85.78, "beta": 88.06, "gamma": 83.11}, "sites": [["La", "2i", 0.0051, 0.0608, 0.724], ["La", "2i", 0.0526, 0.5157, 0.7811], ["La", "2i", 0.374, 0.2959, 0.4941], ["La", "2i", 0.4661, 0.7758, -0.0013], ["Fe", "2i", 0.3567, 0.6654, 0.3239], ["Co", "1a", 0, 0, 0]], "relaxed_in": "r²SCAN", "starting_structure": "a calculated one from the Alexandria database"}, "ground_state": {"method": "r²SCAN", "program": "our DFT code", "energy_above_hull_meV_per_atom": 189, "magnetic_order": "antiferromagnetic", "kind_of_order_is_decided_in_this_method": false}, "notes_on_the_results": {"notes": ["The remaining notes are on the crystal's structure and ground state.", "The magnetic order is undecided, since the lowest states are too close to rank with confidence. DFT often gives a metal weak moments that the real one lacks, so this one's may not be real."]}, "run_times": {"this_property": ["Our DFT code, r²SCAN single point with Bader charges (22 atoms, 144 k-points, spin-polarised): 4.7 min on 16 vCPUs (AMD EPYC)."]}}